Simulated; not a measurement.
{"formula": "Rb2PtH4", "space_group": "P4_2/mnm", "property": "relaxed structure and formation energy", "method": {"name": "r²SCAN", "program": "dft", "known_error": "On compounds other than oxides and halides in our tests, it missed measured formation enthalpies by 0.06 eV per atom and volumes by 1.6% on average. Its competing phases and elements may have used one too. Put on one zero, their energies agreed within 0.13 meV per atom in nine of ten, but about one magnetic run in fifty ended in another state."}, "notes": ["A learned potential took the relaxation's first steps, and DFT finished it. No distortion of lower symmetry was looked for, except any that an order of spins or orbitals brings, so the crystal may be unstable against one.", "The values with spin–orbit coupling rest on a further run, with no atom moved. All the others leave it out.", "The hull is built from a list of measured and predicted phases of these elements, in the same method. Most of those were relaxed by a learned potential and then loosely by DFT, which in a few left the potential's cell as it was.", "In our tests the cohesive energies of 22 transition metals missed by 0.4 eV per atom on average, and a compound carries its elements' errors in proportion.", "The formation energy leaves out zero-point energy, which matters with so much hydrogen.", "A label such as H1 counts that element's sites, in the structure's order.", "The formation energy is relative to bcc Rb, fcc Pt and H₂ molecules.", "The gap in r²SCAN is typically 20 to 30% too narrow, by our tests.", "With spin–orbit coupling a gap in r²SCAN is usually too narrow, so it needn't be nearer the real one than the gap without."], "values": {"formation_energy_eV_per_atom": -0.479, "energy_above_hull_meV_per_atom": 0, "cohesive_energy_eV_per_atom": 2.84, "band_gap_eV": 3.64, "gap_is_direct": true, "least_direct_gap_eV": 3.64, "density_g_per_cm3": 4.24, "volume_Å3_per_atom": 20.7, "magnetic_order": "none", "formation_energy_with_spin_orbit_eV_per_atom": -0.471, "band_gap_with_spin_orbit_eV": 3.3, "least_direct_gap_with_spin_orbit_eV": 3.32, "dimensions_of_bonding": 3, "is_polar": false, "nearest_neighbours_Å": {"Pt–H": 1.65, "Rb–H": 2.97}, "neighbours": {"Rb": "8 H (4 at 2.97 and 4 at 2.99 Å)", "Pt": "4 H at 1.65 Å [PtH₄ square]", "H1": "1 Pt at 1.65 Å and 4 Rb at 2.97 Å", "H2": "1 Pt at 1.65 Å and 4 Rb at 2.99 Å"}, "shortest_distances_of_other_pairs_Å": {"Rb–Pt": 3.61}, "lowest_mixture_of_other_formulas": [{"formula": "Rb2PtH6", "space_group": "Fm-3m", "share_of_atoms": 0.643, "formation_energy_eV_per_atom": -0.473, "structure_is_from": "the Materials Project"}, {"formula": "Rb2PtH2", "space_group": "I4/mmm", "share_of_atoms": 0.357, "formation_energy_eV_per_atom": -0.379, "structure_is_from": "Alexandria"}], "energy_above_that_mixture_meV_per_atom": -39}, "structure": {"cell": {"a": 5.866, "c": 8.422}, "sites": [["Rb", "4d", 0, 0.5, 0.25], ["Pt", "2a", 0, 0, 0], ["H", "4e", 0, 0, 0.1957], ["H", "4f", 0.1988, 0.1988, 0]], "relaxed_in": "r²SCAN", "before_relaxation": {"source": "a calculated one from the Materials Project", "space_group": "P4_2/mnm", "cell": {"a": 5.862, "c": 8.404}, "sites": [["Rb", "4d", 0, 0.5, 0.25], ["Pt", "2a", 0, 0, 0], ["H", "4e", 0, 0, 0.1962], ["H", "4f", 0.1993, 0.1993, 0]]}}, "notes_on_the_results": {"notes": ["Another structure of this formula, one built by analogy with a form of Na₂PtH₄, in space group I4/mmm, lies 2 meV per atom above the crystal, which counts as a tie, and its volume is about 2% larger.", "The relaxed crystal is itself among the listed phases, one from the Materials Project, and the Materials Project or the COD lists a sample in its space group.", "No moments survive from a start with parallel spins.", "The band gap is direct, at a point near k = (0.32, 0.32, 0). The valence bands are as high at Γ, to within 0.01 eV. Here k is in the reciprocal axes of the conventional cell."]}, "run_times": {"relaxation_and_ground_state": ["r²SCAN single point, 3 runs (14 atoms): from 7 s (36 k-points) to 14 s (150 k-points) on 4 vCPUs (AMD EPYC), summing to 32 s.", "r²SCAN relaxation (14 atoms, 36 k-points, 5 steps): 12 s on 4 vCPUs (AMD EPYC).", "r²SCAN single point with band energies (14 atoms, 36 k-points, bands at 65 k-points): 6 s on 16 vCPUs (AMD EPYC).", "r²SCAN single point with band energies (14 atoms, 36 k-points, bands at 30 k-points): 10 s on 4 vCPUs (AMD EPYC).", "r²SCAN+SOC single point with band energies, 2 runs (14 atoms, 36 k-points): 9 s (with a search for the band edges over many further k-points) and 10 s (bands at 14 k-points) on 16 vCPUs (AMD EPYC).", "Together these used 10 vCPU-minutes."]}}